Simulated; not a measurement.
{"formula": "C10H17N3O5", "space_group": "P-1", "property": "electric field gradients and quadrupole couplings", "method": {"name": "r²SCAN+rVV10", "program": "dft", "known_error": "In our tests on 74 crystals, 83 quadrupole couplings of various elements lay typically 10% from the measured ones, and within 25% four times in five, though small ones can be far off."}, "notes": ["The gradients are for atoms at rest. Vzz is the tensor's principal value of largest size. A coupling is the size of eQVzz/h, for the isotope's tabulated quadrupole moment Q (Stone, IAEA, INDC(NDS)-0833, 2021). A site's number counts its element's sites in the structure's order.", "Our tests had no ²H, and no ¹⁴N in a molecule. Where water or a CH₃, NH₃ or NH₄ group turns, a measured coupling is an average, and can be far smaller.", "The remaining notes are on the crystal's structure and ground state.", "In a crystal of molecules, the gap in r²SCAN+rVV10 was typically 35 to 45% narrower than by G₀W₀ in our tests."], "caution": "Some of these results are doubtful; see the notes after them.", "values": {"sites": {"C1": {"Vzz_1e21_V_per_m2": 3.12, "asymmetry": 0.66}, "C2": {"Vzz_1e21_V_per_m2": 2.96, "asymmetry": 0.12}, "C3": {"Vzz_1e21_V_per_m2": 3.72, "asymmetry": 0.15}, "C4": {"Vzz_1e21_V_per_m2": 3.74, "asymmetry": 0.15}, "C5": {"Vzz_1e21_V_per_m2": 3.03, "asymmetry": 0.24}, "C6": {"Vzz_1e21_V_per_m2": 2.41, "asymmetry": 0.58}, "C7": {"Vzz_1e21_V_per_m2": 3.6, "asymmetry": 0.17}, "C8": {"Vzz_1e21_V_per_m2": 3.19, "asymmetry": 0.27}, "C9": {"Vzz_1e21_V_per_m2": 3.45, "asymmetry": 0.28}, "C10": {"Vzz_1e21_V_per_m2": -1.01, "asymmetry": 0.49}, "H1": {"Vzz_1e21_V_per_m2": 3.26, "asymmetry": 0.11, "isotope": "2H", "quadrupole_coupling_size_MHz": 0.225, "highest_NQR_line_MHz": 0.175}, "H2": {"Vzz_1e21_V_per_m2": 2.67, "asymmetry": 0.07, "isotope": "2H", "quadrupole_coupling_size_MHz": 0.184, "highest_NQR_line_MHz": 0.142}, "H3": {"Vzz_1e21_V_per_m2": 3.72, "asymmetry": 0.09, "isotope": "2H", "quadrupole_coupling_size_MHz": 0.257, "highest_NQR_line_MHz": 0.199}, "H4": {"Vzz_1e21_V_per_m2": 2.66, "asymmetry": 0.06, "isotope": "2H", "quadrupole_coupling_size_MHz": 0.184, "highest_NQR_line_MHz": 0.141}, "H5": {"Vzz_1e21_V_per_m2": 2.94, "asymmetry": 0.05, "isotope": "2H", "quadrupole_coupling_size_MHz": 0.203, "highest_NQR_line_MHz": 0.155}, "H6": {"Vzz_1e21_V_per_m2": 2.29, "asymmetry": 0.06, "isotope": "2H", "quadrupole_coupling_size_MHz": 0.159, "highest_NQR_line_MHz": 0.121}, "H7": {"Vzz_1e21_V_per_m2": 2.5, "asymmetry": 0.08, "isotope": "2H", "quadrupole_coupling_size_MHz": 0.173, "highest_NQR_line_MHz": 0.133}, "H8": {"Vzz_1e21_V_per_m2": 2.68, "asymmetry": 0.06, "isotope": "2H", "quadrupole_coupling_size_MHz": 0.185, "highest_NQR_line_MHz": 0.141}, "H9": {"Vzz_1e21_V_per_m2": 2.48, "asymmetry": 0.02, "isotope": "2H", "quadrupole_coupling_size_MHz": 0.171, "highest_NQR_line_MHz": 0.13}, "H10": {"Vzz_1e21_V_per_m2": 2.08, "asymmetry": 0.05, "isotope": "2H", "quadrupole_coupling_size_MHz": 0.143, "highest_NQR_line_MHz": 0.109}, "H11": {"Vzz_1e21_V_per_m2": 2.69, "asymmetry": 0.07, "isotope": "2H", "quadrupole_coupling_size_MHz": 0.186, "highest_NQR_line_MHz": 0.143}, "H12": {"Vzz_1e21_V_per_m2": 2.66, "asymmetry": 0.05, "isotope": "2H", "quadrupole_coupling_size_MHz": 0.184, "highest_NQR_line_MHz": 0.14}, "H13": {"Vzz_1e21_V_per_m2": 2.22, "asymmetry": 0.06, "isotope": "2H", "quadrupole_coupling_size_MHz": 0.154, "highest_NQR_line_MHz": 0.118}, "H14": {"Vzz_1e21_V_per_m2": 2.51, "asymmetry": 0.04, "isotope": "2H", "quadrupole_coupling_size_MHz": 0.173, "highest_NQR_line_MHz": 0.132}, "H15": {"Vzz_1e21_V_per_m2": 2.7, "asymmetry": 0.08, "isotope": "2H", "quadrupole_coupling_size_MHz": 0.187, "highest_NQR_line_MHz": 0.144}, "H16": {"Vzz_1e21_V_per_m2": 2.5, "asymmetry": 0.05, "isotope": "2H", "quadrupole_coupling_size_MHz": 0.173, "highest_NQR_line_MHz": 0.132}, "H17": {"Vzz_1e21_V_per_m2": 2.76, "asymmetry": 0.06, "isotope": "2H", "quadrupole_coupling_size_MHz": 0.191, "highest_NQR_line_MHz": 0.146}, "O1": {"Vzz_1e21_V_per_m2": -11.0, "asymmetry": 0.78, "isotope": "17O", "quadrupole_coupling_size_MHz": 6.78, "highest_NQR_line_MHz": 1.86}, "O2": {"Vzz_1e21_V_per_m2": -12.3, "asymmetry": 0.96, "isotope": "17O", "quadrupole_coupling_size_MHz": 7.59, "highest_NQR_line_MHz": 2.02}, "O3": {"Vzz_1e21_V_per_m2": -11.8, "asymmetry": 0.59, "isotope": "17O", "quadrupole_coupling_size_MHz": 7.28, "highest_NQR_line_MHz": 2.06}, "O4": {"Vzz_1e21_V_per_m2": -13.5, "asymmetry": 0.52, "isotope": "17O", "quadrupole_coupling_size_MHz": 8.34, "highest_NQR_line_MHz": 2.39}, "O5": {"Vzz_1e21_V_per_m2": -13.2, "asymmetry": 0.37, "isotope": "17O", "quadrupole_coupling_size_MHz": 8.19, "highest_NQR_line_MHz": 2.39}, "N1": {"Vzz_1e21_V_per_m2": -9.33, "asymmetry": 0.32, "Vzz_axis": "at 58° to its shortest bond (to C)", "isotope": "14N", "quadrupole_coupling_size_MHz": 4.61, "highest_NQR_line_MHz": 3.82}, "N2": {"Vzz_1e21_V_per_m2": 3.05, "asymmetry": 0.04, "Vzz_axis": "towards a neighbouring C", "isotope": "14N", "quadrupole_coupling_size_MHz": 1.51, "highest_NQR_line_MHz": 1.14}, "N3": {"Vzz_1e21_V_per_m2": 2.86, "asymmetry": 0.25, "Vzz_axis": "towards a neighbouring C", "isotope": "14N", "quadrupole_coupling_size_MHz": 1.41, "highest_NQR_line_MHz": 1.15}}}, "structure": {"cell": {"a": 7.349, "b": 8.458, "c": 10.646, "alpha": 109.74, "beta": 102.66, "gamma": 100.32}, "sites": [["C", "2i", 0.0307, 0.2141, 0.0029], ["C", "2i", 0.0496, 0.7862, 0.2602], ["C", "2i", 0.086, 0.1296, 0.7794], ["C", "2i", 0.0883, 0.7863, 0.4054], ["C", "2i", 0.1256, 0.1295, 0.9125], ["C", "2i", 0.1437, 0.7099, 0.1645], ["C", "2i", 0.3029, 0.6277, 0.2038], ["C", "2i", 0.3745, 0.7336, 0.8196], ["C", "2i", 0.4395, 0.1353, 0.3102], ["C", "2i", 0.4404, 0.6992, 0.6899], ["H", "2i", 0.0386, 0.3383, 0.4221], ["H", "2i", 0.0606, 0.2202, 0.1092], ["H", "2i", 0.1439, 0.4379, 0.3451], ["H", "2i", 0.1559, 0.0638, 0.7052], ["H", "2i", 0.2273, 0.0631, 0.946], ["H", "2i", 0.1899, 0.4823, 0.7403], ["H", "2i", 0.2431, 0.5933, 0.9165], ["H", "2i", 0.258, 0.7973, 0.8144], ["H", "2i", 0.2737, 0.2481, 0.4247], ["H", "2i", 0.3138, 0.071, 0.4553], ["H", "2i", 0.3081, 0.0759, 0.2204], ["H", "2i", 0.3129, 0.641, 0.5968], ["H", "2i", 0.4094, 0.5068, 0.8488], ["H", "2i", 0.4734, 0.3947, 0.3157], ["H", "2i", 0.4778, 0.9595, 0.6902], ["H", "2i", 0.4927, 0.2594, 0.527], ["H", "2i", 0.4938, 0.8145, 0.9148], ["O", "2i", 0.0217, 0.3361, 0.5814], ["O", "2i", 0.0887, 0.3221, 0.3414], ["O", "2i", 0.2161, 0.913, 0.5029], ["O", "2i", 0.321, 0.6045, 0.3169], ["O", "2i", 0.4042, 0.5918, 0.1236], ["N", "2i", 0.1029, 0.7098, 0.0356], ["N", "2i", 0.2989, 0.567, 0.8322], ["N", "2i", 0.3769, 0.1808, 0.4383]], "relaxed_in": "r²SCAN+rVV10", "starting_structure": "a measured one from the Crystallography Open Database"}, "ground_state": {"method": "r²SCAN+rVV10", "program": "dft", "energy_above_hull_meV_per_atom": 125, "magnetic_order": "none"}, "notes_on_the_results": {"notes": ["By Löwdin's projections, N1's p orbital along the axis of Vzz holds 1.59 electrons, and the two across it 1.15 each on average; N2's p orbital along the axis of Vzz holds 1.25 electrons, and the two across it 1.42 each on average; N3's p orbital along the axis of Vzz holds 1.26 electrons, and the two across it 1.42 each on average. These counts move charge from anions to cations, so they compare only between sites with like neighbours, and to about 0.03 electron. In our tests such counts followed large changes of a gradient, but not always those of about 10%.", "Where the asymmetry is near 1, Vzz's sign and axis say little."]}, "run_times": {"this_property": ["r²SCAN+rVV10 single point with electric field gradients (70 atoms, 80 k-points): 34 s on 16 vCPUs (AMD EPYC).", "r²SCAN+rVV10 single point (70 atoms, 80 k-points): 32 s on 16 vCPUs (AMD EPYC).", "Together these used 18 vCPU-minutes."]}}